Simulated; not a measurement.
{"formula": "Bi2ScO4I", "space_group": "P4/mmm", "property": "relaxed structure and formation energy", "method": {"name": "r²SCAN", "program": "dft", "known_error": "On oxides and halides in our tests, it missed measured formation enthalpies by 0.07 eV per atom and volumes by 1% on average. Its competing phases and elements may have used any of our builds. Put on one zero, their energies agreed within 0.13 meV per atom in nine of ten, but about one magnetic run in fifty ended in another state."}, "notes": ["A learned potential took the relaxation's first steps, and DFT finished it. No distortion of lower symmetry was looked for, except any that an order of spins or orbitals brings, so the crystal may be unstable against one.", "The values with spin–orbit coupling rest on a further run, with no atom moved. All the others leave it out. In our tests on four compounds of Pb, formation energies lay 0.12 eV per atom below measured enthalpies on average without the coupling, and 0.03 below with it.", "The hull is built from a list of measured and predicted phases of these elements, in the same method. Most of those were relaxed by a learned potential and then loosely by DFT, which in a few left the potential's cell as it was.", "In our tests the cohesive energies of 22 transition metals missed by 0.4 eV per atom on average, and a compound carries its elements' errors in proportion.", "Without spin–orbit coupling, which lowers free atoms of Tl, Pb, Bi and Po, the cohesive energy is too high.", "Our list of phases has no other structure of this formula, so none was compared.", "The gap in r²SCAN is typically 20 to 30% too narrow, by our tests.", "With spin–orbit coupling a gap in r²SCAN is usually too narrow, so it needn't be nearer the real one than the gap without."], "values": {"formation_energy_eV_per_atom": -1.974, "energy_above_hull_meV_per_atom": 56, "cohesive_energy_eV_per_atom": 4.63, "band_gap_eV": 1.92, "gap_is_direct": false, "least_direct_gap_eV": 2.46, "density_g_per_cm3": 7.74, "volume_Å3_per_atom": 17.52, "magnetic_order": "none", "formation_energy_with_spin_orbit_eV_per_atom": -1.864, "band_gap_with_spin_orbit_eV": 1.46, "least_direct_gap_with_spin_orbit_eV": 1.72, "dimensions_of_bonding": 3, "is_polar": false, "nearest_neighbours_Å": {"Bi–O": 2.22, "Sc–O": 2.29, "Bi–I": 3.62}, "neighbours": {"Bi": "4 O at 2.22 Å, 4 Sc at 3.61 Å and 4 I at 3.62 Å", "Sc": "8 O at 2.29 Å [ScO₈ cube]", "O": "2 Bi at 2.22 Å and 2 Sc at 2.29 Å", "I": "8 Bi at 3.62 Å"}, "shortest_distances_of_other_pairs_Å": {"Bi–Bi": 3.81, "Sc–Sc": 3.81}, "lowest_mixture_of_other_formulas": [{"formula": "Bi4O5I2", "space_group": "P2_1", "share_of_atoms": 0.688, "formation_energy_eV_per_atom": -1.2, "structure_is_from": "the Materials Project"}, {"formula": "Sc2O3", "space_group": "Ia-3", "share_of_atoms": 0.312, "formation_energy_eV_per_atom": -3.857, "structure_is_from": "the Materials Project"}], "energy_above_that_mixture_meV_per_atom": 56}, "structure": {"cell": {"a": 3.813, "c": 9.644}, "sites": [["Bi", "2g", 0, 0, 0.2492], ["Sc", "1c", 0.5, 0.5, 0], ["O", "4i", 0, 0.5, 0.1319], ["I", "1d", 0.5, 0.5, 0.5]], "relaxed_in": "r²SCAN", "before_relaxation": {"source": "a calculated one from the Open Quantum Materials Database", "space_group": "P4/mmm", "cell": {"a": 3.829, "c": 9.482}, "sites": [["Bi", "2g", 0, 0, 0.2557], ["Sc", "1c", 0.5, 0.5, 0], ["O", "4i", 0, 0.5, 0.1346], ["I", "1d", 0.5, 0.5, 0.5]]}}, "notes_on_the_results": {"notes": ["Through its 4 O and 4 I, Bi shares faces with 5 Bi, edges with 4 Bi and 4 Sc, and corners with 8 Bi. Through its 8 O, Sc shares edges with 8 Bi and 4 Sc.", "The formation energy is relative to rhombohedral Bi, hcp Sc (ferromagnetic in r²SCAN, unlike the real metal; the moments lower that metal by about 40 meV per Sc atom), O₂ molecules and solid I₂.", "No moments survive from a start with parallel spins.", "The band gap is indirect, from X to Γ. The least direct gap lies at Γ."]}, "run_times": {"relaxation_and_ground_state": ["The learned potential PET-MAD, first guess at the structure, which DFT may not use (8 atoms): 12 s on 4 vCPUs (Intel Xeon).", "r²SCAN single point, 2 runs (8 atoms): 5 s (72 k-points, spin-polarised) and 6 s (50 k-points) on 4 vCPUs (Intel Xeon).", "r²SCAN relaxation, 2 runs (8 atoms): 14 s (72 k-points, 6 steps) and 22 s (256 k-points, 4 steps) on 4 vCPUs (Intel Xeon).", "r²SCAN single point with band energies, 2 runs (8 atoms, 72 k-points): 7 s (bands at 7 k-points) and 14 s (bands at 63 k-points) on 4 vCPUs (Intel Xeon).", "r²SCAN+SOC single point with band energies (8 atoms, 50 k-points, bands at 11 k-points): 18 s on 4 vCPUs (Intel Xeon).", "r²SCAN+SOC single point with band energies (8 atoms, 50 k-points, with a search for the band edges over many further k-points): 6 s on 16 vCPUs (Intel Xeon).", "Together these used 8.1 vCPU-minutes."]}}